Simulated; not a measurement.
{"formula": "NaSr3BiO6", "space_group": "R-3c", "property": "electric field gradients and quadrupole couplings", "method": {"name": "r²SCAN", "program": "dft", "known_error": "In our tests on 74 crystals, 83 quadrupole couplings of various elements lay typically 10% from the measured ones, and within 25% four times in five, though small ones can be far off."}, "notes": ["The gradients are for atoms at rest. Vzz is the tensor's principal value of largest size. A coupling is the size of eQVzz/h, for the isotope's tabulated quadrupole moment Q (Stone, IAEA, INDC(NDS)-0833, 2021, and for Bi arXiv:2503.19488). The gradients are calculated with harder PAW data than usual, which can change the gradients at elements other than Bi by about a tenth.", "Spin–orbit coupling is left out, which can move the gradients at and beside Bi. In our tests it moved some heavy elements' by next to nothing, and Bi's in Bi₂Se₃ by over half.", "The remaining notes are on the crystal's structure and ground state.", "The gap in r²SCAN is typically 20 to 30% too narrow, by our tests."], "structure": {"cell": {"a": 9.955, "c": 11.739}, "sites": [["Na", "6a", 0, 0, 0.25], ["Sr", "18e", 0.3501, 0, 0.25], ["Bi", "6b", 0, 0, 0], ["O", "36f", 0.0297, 0.1868, 0.397]], "relaxed_in": "r²SCAN", "starting_structure": "a calculated one from the Materials Project"}, "values": {"sites": {"Na": {"Vzz_1e21_V_per_m2": -0.78, "asymmetry": 0.0, "isotope": "23Na", "quadrupole_coupling_size_MHz": 1.95, "highest_NQR_line_MHz": 0.975}, "Sr": {"Vzz_1e21_V_per_m2": -4.57, "asymmetry": 0.27, "isotope": "87Sr", "quadrupole_coupling_size_MHz": 33.7, "highest_NQR_line_MHz": 5.59}, "Bi": {"Vzz_1e21_V_per_m2": 0.4, "asymmetry": 0.0, "Vzz_axis": "along c", "isotope": "209Bi", "quadrupole_coupling_size_MHz": 4.08, "highest_NQR_line_MHz": 0.68}, "O": {"Vzz_1e21_V_per_m2": 8.46, "asymmetry": 0.11, "isotope": "17O", "quadrupole_coupling_size_MHz": 5.23, "highest_NQR_line_MHz": 1.57}}}, "ground_state": {"method": "r²SCAN", "program": "dft", "energy_above_hull_meV_per_atom": 0, "magnetic_order": "none"}, "notes_on_the_results": {"notes": ["By Löwdin's projections, Bi's p orbital along the axis of Vzz holds 0.60 electrons, and the two across it 0.59 each on average. These counts move charge from anions to cations, so they compare only between sites with like neighbours, and to about 0.03 electron. In our tests an imbalance of under 0.2 electron followed the gradient poorly."]}, "run_times": {"this_property": ["r²SCAN single point with electric field gradients (22 atoms, 128 k-points, 800 eV cutoff): 44 s on 4 vCPUs (AMD EPYC).", "r²SCAN single point (22 atoms, 128 k-points): 33 s on 4 vCPUs (AMD EPYC).", "Together these used 5.1 vCPU-minutes."]}}